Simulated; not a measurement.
{"formula": "MgNi2O4", "space_group": "I4_1/a", "property": "lattice thermal conductivity", "of": {"temperature_K": 600}, "method": {"name": "the phonons' Boltzmann equation with three-phonon, four-phonon and isotope scattering but none by spins, and wave-like tunnelling between branches, on forces from r²SCAN+U", "program": "The DFT code, phono3py 4.13 and FourPhonon 1.3, with our own scripts for the force constants", "known_error": "In our test of r²SCAN near 300 K on 44 crystals that are bonded in three dimensions, it lay typically 13% above single crystals' measured values and 50% above polycrystals', and one in ten was off by a factor of 2. None of those was a metal or a magnet, or held hydrogen."}, "notes": ["The crystal is taken as perfectly ordered, and any mixing of its elements on one kind of site, as in a solid solution, would usually lower the conductivity, and greatly if their masses differ widely.", "The conductivity is a mean over directions, for the perfect lattice as it is at 0 K, whether or not that survives to this temperature.", "The force constants were fitted to the forces in 100 randomly displaced supercells, with Born charges found by perturbation theory with PBEsol+U, on the crystal as relaxed in that.", "The forces are those of the ferromagnetic state that was calculated, at 0 K. Heat that the spins carry is left out, and so is their scattering of phonons. That scattering would lower the lattice's part, above all where the spins are disordered. In our test at 300 K, MnF₂, MnO and MnTe, and NiO and Fe₂O₃ with a U, came out at 0.7 to 1.4 times their measured conductivities, but Cr₂O₃ at 3.4 times.", "The strongest bonds set the cubic forces' share, which says little of a loosely held atom.", "The carriers' medians are weighted by the heat that each mode carries, and that of the free path needn't be the product of the other two. These medians follow whichever modes still carry the heat, so more scattering can raise them.", "Branches are counted from the lowest at each wavevector.", "The phonons' mesh has 490 wavevectors, and a listed mode's share of the heat is that of all its equivalent wavevectors together. The modes nearest Γ also stand for the longer waves that the mesh misses, so their shares, and those of the lowest frequencies, depend on the mesh.", "Tunnelling between branches is in the conductivity, and is left out of the shares of the heat and of the medians. Tunnelling isn't calculated again for any figure in grains, with one isotope or without four-phonon scattering.", "The grains' walls are taken to scatter every phonon.", "The heat capacity and the diffusivity too are the vibrations' alone.", "Wavevectors q are in the reciprocal axes of the conventional cell.", "The remaining notes are on the crystal's structure and ground state.", "In our tests on oxides, the gap in r²SCAN with a U missed measured ones by 0.5 eV on average, and was about as often too wide as too narrow.", "r²SCAN+U can choose the wrong magnetic order, or give one to a crystal that really has none."], "structure": {"origin_choice": 2, "cell": {"a": 5.871, "c": 8.061}, "sites": [["Mg", "4a", 0, 0.25, 0.125], ["Ni", "8d", 0, 0, 0.5], ["O", "16f", 0.0265, 0.0212, 0.7339]], "relaxed_in": "r²SCAN+U (U = 2.4 eV on Ni)", "starting_structure": "a calculated one from the Materials Project"}, "values": {"conductivity_W_per_m_K": 10, "conductivity_by_axis_W_per_m_K": {"a": 9.6, "b": 9.6, "c": 11}, "isotopically_pure_conductivity_W_per_m_K": 10, "conductivity_in_100_nm_grains_W_per_m_K": 6.9, "lattice_thermal_diffusivity_mm2_per_s": 2.6, "isochoric_heat_capacity_MJ_per_m3_K": 3.83, "heat_carriers": {"median_free_path_nm": 36, "median_speed_km_per_s": 4.1, "median_lifetime_ps": 7.9, "percent_of_heat_capacity_that_carries_half_the_heat": 0.77}, "frequency_below_which_heat_is_carried_cm-1": {"50%": 88, "90%": 222}, "percent_of_heat_by_frequency_cm-1": {"0 to 50": 20, "50 to 100": 39, "100 to 150": 23, "150 to 200": 5, "200 to 250": 5, "250 to 300": 3, "300 to 350": 1, "over 350": 4}, "percent_of_heat_by_branch": {"1": 23, "2": 38, "3": 23, "4": 1, "5": 3, "6": 2, "7 to 42": 10}, "modes_that_carry_the_most_heat": [{"branch": 2, "at": "q = (1/7, 0, 0)", "equivalent_wavevectors": 4, "frequency_cm-1": 37, "speed_km_per_s": 4.5, "lifetime_ps": 55, "percent_of_heat": 5.2}, {"branch": 3, "at": "q = (1/7, 0, 1/5)", "equivalent_wavevectors": 8, "frequency_cm-1": 89, "speed_km_per_s": 7.4, "lifetime_ps": 11, "percent_of_heat": 4.8}, {"branch": 3, "at": "q = (1/7, 0, 0)", "equivalent_wavevectors": 4, "frequency_cm-1": 60, "speed_km_per_s": 7.2, "lifetime_ps": 19, "percent_of_heat": 4.7}, {"branch": 2, "at": "q = (1/7, 1/7, 1/5)", "equivalent_wavevectors": 8, "frequency_cm-1": 61, "speed_km_per_s": 4.3, "lifetime_ps": 22, "percent_of_heat": 3.0}, {"branch": 2, "at": "q = (1/7, 0, 1/5)", "equivalent_wavevectors": 8, "frequency_cm-1": 43, "speed_km_per_s": 4.0, "lifetime_ps": 23, "percent_of_heat": 2.9}, {"branch": 1, "at": "q = (1/7, 1/7, 0)", "equivalent_wavevectors": 4, "frequency_cm-1": 48, "speed_km_per_s": 4.1, "lifetime_ps": 39, "percent_of_heat": 2.7}, {"branch": 2, "at": "q = (0, 0, 1/5)", "equivalent_wavevectors": 2, "frequency_cm-1": 37, "speed_km_per_s": 4.4, "lifetime_ps": 49, "percent_of_heat": 2.4}, {"branch": 1, "at": "q = (0, 0, 1/5)", "equivalent_wavevectors": 2, "frequency_cm-1": 37, "speed_km_per_s": 4.4, "lifetime_ps": 49, "percent_of_heat": 2.4}], "heat_capacity_weighted_anharmonic_linewidth_percent_of_frequency": 2.1, "cubic_forces_at_classical_thermal_displacements_percent_of_harmonic": 21, "four_phonon_percent_of_heat_carrying_phonons_scattering": 5, "tunnelling_percent_of_conductivity": 7}, "ground_state": {"method": "r²SCAN+U", "program": "dft", "energy_above_hull_meV_per_atom": 33, "magnetic_order": "ferromagnetic"}, "notes_on_the_results": {"notes": ["The conductivity would be 5% higher without four-phonon scattering, and unchanged in the relaxation-time approximation.", "Our own correction for the longest sound waves, which phono3py's mesh samples poorly, gives 14% of the conductivity.", "A separate calculation of its harmonic spectrum, by frozen waves, found no imaginary mode at its own wavevectors.", "The remaining notes are on the crystal's structure and ground state.", "Another structure of this formula, one from our own calculations in space group Imma, lies 30 meV per atom below the crystal."]}, "run_times": {"this_property": ["Drawing of randomly displaced supercells: 2 s on 4 vCPUs (AMD EPYC).", "r²SCAN+U single point, 104 runs (spin-polarised): from 45 s (42 atoms, 50 k-points) to 4.2 min (70 atoms, 72 k-points) on 16 vCPUs, summing to 2.8 h.", "PBEsol+U single point, 5 runs (14 atoms, spin-polarised): from 5 s (4×4×4 k-mesh, light settings) to 16 s (7×7×7 k-mesh) on 4 vCPUs (AMD EPYC), summing to 44 s.", "PBEsol+U single point (14 atoms, 8×8×8 k-mesh, spin-polarised): 10 s on 16 vCPUs (AMD EPYC).", "PBEsol+U search for the lowest filling of the orbitals, 2 runs (14 atoms, 16 k-points, spin-polarised, light settings): 3 to 4 s each on 4 vCPUs (AMD EPYC).", "PBEsol+U relaxation (14 atoms, 5×5×5 k-mesh, spin-polarised, 6 steps): 11 s on 16 vCPUs (AMD EPYC).", "PBEsol+U single point with band energies, 2 runs (14 atoms, 7×7×7 k-mesh, spin-polarised): 6 s (bands at 28 k-points) and 16 s (bands at 131 k-points) on 16 vCPUs (AMD EPYC).", "PBEsol+U single point with band energies (14 atoms, 7×7×7 k-mesh, bands at 15 k-points, spin-polarised): 20 s on 4 vCPUs (AMD EPYC).", "PBEsol+U DFPT permittivity and Born charges with their ground state (14 atoms, 7×7×7 k-mesh, 10×10×10 k-mesh for the field's response in a reduced basis, spin-polarised): 6.2 min on 16 vCPUs (AMD EPYC).", "phono3py and FourPhonon, phonon Boltzmann transport with three-phonon scattering and randomly sampled four-phonon processes, after a fit of force constants to given forces (14 atoms, 490 three-phonon q-points): 4.9 min on 16 vCPUs (AMD EPYC).", "Together these used 49 vCPU-hours."]}}